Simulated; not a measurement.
{"series": "A free film of monoclinic (P2₁/c) ZrO2 with (001) faces, with its lattice free, bare", "what_changes": "the thickness", "about": "These values are gathered from the members' own records, and the series may have further members that aren't given here. A pair of members is compared in the methods that have both. The methods disagree on it if two put it in opposite orders, each by more than any stated margin, and it's otherwise too close to tell if one is within that margin. Signs are counted likewise. A percentage is null where the mean size is within the margin. Agreement between methods doesn't show that they're right.", "quantities": [{"quantity": "the film's energy over the compound's usual crystal, in meV per cation", "methods_and_checks": ["Single points, in VASP unless another code is named, on r²SCAN+rVV10 structures that the learned potential PET-MAD searched, at 0 K with static nuclei. One-shot HSE06 is HSE06's energy and levels on r²SCAN+rVV10's orbitals, without self-consistency. r²SCAN+rVV10's bare surface energies, as means over Wulff shapes, against 17 measured on oxides, nearly all by calorimetry on powders: 28% off on average (our mark is 25%), and 7 are too large in size; the changes between them are 79% off (mark 50%), and 37 of 49 go the right way. This missed our marks. The measurements disagree too: monoclinic ZrO2 has 3.45 J/m² by its heat of solution (Radha et al., 2009), and 1.93 by that of adsorbing water (Drazin and Castro, 2015). r²SCAN+rVV10's shifts of the outer atoms, against 18 from diffraction on TiO2, Al2O3, MgO and ZnO: 64% off on average (our mark is 40%), and 12 are too large in size; 16 of 18 have the right sign. This missed our marks. A search with twice the effort, from another seed, found a lower form, by over 0.02 J/m², in 0 of 40 bare films that keep their phase. The largest gain was 0.00 J/m², or 0% of their mean surface energy. The records give the forms so found, but a film with no such start may have missed as much."], "members": [{"member": "2 layers", "note": "It has left its phase, as it was cut.", "r²SCAN+rVV10": 848.5, "r²SCAN": 678.9, "PBEsol": 633.4, "LDA": 823.9, "one-shot HSE06": 562.7, "HSE06": 565.5}, {"member": "4 layers", "note": "It has left its phase, as it was cut.", "r²SCAN+rVV10": 515.2, "r²SCAN": 423.7, "PBEsol": 397.5, "LDA": 497.3, "one-shot HSE06": 366.6, "HSE06": 367.4}, {"member": "6 layers", "note": "It has left its phase, as it was cut.", "r²SCAN+rVV10": 373.7, "r²SCAN": 311.4, "PBEsol": 291.6, "LDA": 360.5, "one-shot HSE06": 272.9, "HSE06": 273.3}, {"member": "8 layers", "r²SCAN+rVV10": 350.9, "r²SCAN": 302.6, "PBEsol": 294.1, "LDA": 347.1, "one-shot HSE06": 274.6, "HSE06": 275.2}], "agreement": {"margin": 8.0, "all methods": {"on_each_member's_sign": {"agree": 4, "disagree": 0}, "on_each_pair's_order": {"agree": 5, "disagree": 0, "too_close_to_tell": 1}}, "r²SCAN against r²SCAN+rVV10": {"on_each_member's_sign": {"agree": 4, "disagree": 0}, "on_each_pair's_order": {"agree": 6, "disagree": 0}, "mean_difference": -92.9, "mean_absolute_difference_as_percent_of_the_mean_size": 17.8, "mean_absolute_difference_in_changes_between_members_as_percent_of_their_mean_size": 24.1}, "PBEsol against r²SCAN+rVV10": {"on_each_member's_sign": {"agree": 4, "disagree": 0}, "on_each_pair's_order": {"agree": 5, "disagree": 0, "too_close_to_tell": 1}, "mean_difference": -118.0, "mean_absolute_difference_as_percent_of_the_mean_size": 22.6, "mean_absolute_difference_in_changes_between_members_as_percent_of_their_mean_size": 31.2}, "LDA against r²SCAN+rVV10": {"on_each_member's_sign": {"agree": 4, "disagree": 0}, "on_each_pair's_order": {"agree": 6, "disagree": 0}, "mean_difference": -14.9, "mean_absolute_difference_as_percent_of_the_mean_size": 2.8, "mean_absolute_difference_in_changes_between_members_as_percent_of_their_mean_size": 4.1}, "one-shot HSE06 against r²SCAN+rVV10": {"on_each_member's_sign": {"agree": 4, "disagree": 0}, "on_each_pair's_order": {"agree": 5, "disagree": 0, "too_close_to_tell": 1}, "mean_difference": -153.0, "mean_absolute_difference_as_percent_of_the_mean_size": 29.3, "mean_absolute_difference_in_changes_between_members_as_percent_of_their_mean_size": 41.4}, "HSE06 against r²SCAN+rVV10": {"on_each_member's_sign": {"agree": 4, "disagree": 0}, "on_each_pair's_order": {"agree": 5, "disagree": 0, "too_close_to_tell": 1}, "mean_difference": -152.0, "mean_absolute_difference_as_percent_of_the_mean_size": 29.1, "mean_absolute_difference_in_changes_between_members_as_percent_of_their_mean_size": 41.0}}}, {"quantity": "the film's gap, in eV", "methods_and_checks": ["Single points, in VASP unless another code is named, on r²SCAN+rVV10 structures that the learned potential PET-MAD searched, at 0 K with static nuclei. One-shot HSE06 is HSE06's energy and levels on r²SCAN+rVV10's orbitals, without self-consistency. The crystals' ionisation energies in HSE06, one-shot or self-consistent, against 9 from photoemission on oxides and GaN: 7% off on average (our mark is 10%), and 3 are too large in size; the changes between them are 71% off (mark 50%), and 24 of 27 go the right way. This missed our marks. A search with twice the effort, from another seed, found a lower form, by over 0.02 J/m², in 0 of 40 bare films that keep their phase. The largest gain was 0.00 J/m², or 0% of their mean surface energy. The records give the forms so found, but a film with no such start may have missed as much. One-shot gaps are wider than self-consistent ones by 10% in TiO2, 32% in CeO2, and within 5% of them in our other compounds that had both."], "members": [{"member": "2 layers", "note": "It has left its phase, as it was cut.", "r²SCAN+rVV10": 5.08, "one-shot HSE06": 6.33, "HSE06": 6.22}, {"member": "4 layers", "note": "It has left its phase, as it was cut.", "r²SCAN+rVV10": 4.71, "one-shot HSE06": 5.97, "HSE06": 5.85}, {"member": "6 layers", "note": "It has left its phase, as it was cut.", "r²SCAN+rVV10": 4.61, "one-shot HSE06": 5.87, "HSE06": 5.75}, {"member": "8 layers", "r²SCAN+rVV10": 4.21, "one-shot HSE06": 5.43, "HSE06": 5.31}], "agreement": {"margin": 0.05, "all methods": {"on_each_member's_sign": {"agree": 4, "disagree": 0}, "on_each_pair's_order": {"agree": 6, "disagree": 0}}, "one-shot HSE06 against r²SCAN+rVV10": {"on_each_member's_sign": {"agree": 4, "disagree": 0}, "on_each_pair's_order": {"agree": 6, "disagree": 0}, "mean_difference": 1.25, "mean_absolute_difference_as_percent_of_the_mean_size": 26.8, "mean_absolute_difference_in_changes_between_members_as_percent_of_their_mean_size": 4.8}, "HSE06 against r²SCAN+rVV10": {"on_each_member's_sign": {"agree": 4, "disagree": 0}, "on_each_pair's_order": {"agree": 6, "disagree": 0}, "mean_difference": 1.13, "mean_absolute_difference_as_percent_of_the_mean_size": 24.3, "mean_absolute_difference_in_changes_between_members_as_percent_of_their_mean_size": 4.4}}}, {"quantity": "the mean strain of the free lattice, in per cent", "methods_and_checks": ["Single points, in VASP unless another code is named, on r²SCAN+rVV10 structures that the learned potential PET-MAD searched, at 0 K with static nuclei. One-shot HSE06 is HSE06's energy and levels on r²SCAN+rVV10's orbitals, without self-consistency. It hasn't been checked against measurements. A search with twice the effort, from another seed, found a lower form, by over 0.02 J/m², in 0 of 40 bare films that keep their phase. The largest gain was 0.00 J/m², or 0% of their mean surface energy. The records give the forms so found, but a film with no such start may have missed as much."], "members": [{"member": "2 layers", "note": "It has left its phase, as it was cut.", "r²SCAN+rVV10": -1.31}, {"member": "4 layers", "note": "It has left its phase, as it was cut.", "r²SCAN+rVV10": -0.95}, {"member": "6 layers", "note": "It has left its phase, as it was cut.", "r²SCAN+rVV10": -0.72}, {"member": "8 layers", "r²SCAN+rVV10": -1.05}]}]}